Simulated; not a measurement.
{"title": "Electromigration barriers: the Cu adatom on Cu(100)", "crystal": {"formula": "Cu", "structure": "fcc", "space group": "Fm-3m (225)", "r²SCAN conventional cell's edges in Å, and its angles": [3.576, 3.576, 3.576, 90.0, 90.0, 90.0]}, "face": "An ideal cut, bare and relaxed, with no search for a reconstruction.", "method": "Plane-wave PAW DFT, in a periodic slab of 80 atoms, 7.1 Å thick, with its lowest layers held, about 15 Å of vacuum and a dipole correction, at the perfect crystal's lattice at 0 K, with no spin–orbit coupling or zero-point energy. The learned potential PET-MAD proposed the starting structures, and gives none of the values. Structures and vibrations are r²SCAN's, without spin, with 0.25 eV of Gaussian smearing and k-points about 0.22 Å⁻¹ apart. Energies are single points on an interpolated mesh that is twice as fine, extrapolated from 0.15 eV of smearing to none, each with a search for lower electronic and magnetic states at 0.31 Å⁻¹. PBEsol and RPBE take those structures, scaled to their own volumes of the crystal. The smooth cutoff's middle is 450 eV in r²SCAN and 360 eV in the others.", "lab_check": "This method missed its lab check. The main method differed from 11 measured barriers of a metal's own adatom, on faces of Al, Cu, Ir, Rh and W, by 22% on average (9 too high), and gave no value for 1 more. Our limit for passing is 20%. Vacancies, formation energies and compounds' faces are unchecked.", "our_tests": "In r²SCAN, on pure metals, larger slabs moved 47 defects' easiest barriers on average by 5% of their mean size (0.29 eV at most, and 8 by over 10%), their formation energies by 10% (0.22 eV, and 22), and 39 activation energies by 4% (0.28 eV, and 7). Denser k-points moved barriers and activation energies by under 1% on average, and δD's prefactor by up to twofold. Compounds' faces weren't tested so. A search can miss a lower form or route. ", "about": "As this defect travels it carries 1 Cu atom with it. A migration barrier is the highest saddle of the lowest route found on which the defect advances without end, over the lowest form that has the same atoms, which needn't lie on that route. How much it carries depends on its number too, so the activation energy adds its formation energy, with atoms taken from or given to the bulk. δD is its number per area in equilibrium, with its vibrations' entropy, times its diffusion coefficient and an atom's volume, on a terrace with no steps or thermal expansion. Neither δD nor the activation energy is given where it forms for under 0.15 eV in this slab, since a face with so cheap a defect wouldn't stay as it was cut. Rates are from classical harmonic transition-state theory, with the forms in equilibrium with each other, and are poor for barriers under about 0.15 eV. All methods use r²SCAN's vibrations of all the free atoms, in which any mode under 0.7 THz counts as that, but for a saddle's unstable one. Diffusion is that of a walk on the listed hops. A hop with no prefactor of its own takes that of r²SCAN's limiting one, and a form with no vibrations of its own takes the entropy of r²SCAN's lowest. The walk's count of parallel paths can be threefold off. The temperatures stand for a working chip, an accelerated test and the hottest step in making its wiring, at zero pressure. The current's force isn't calculated here. Lengths are in Å, volumes in Å³, charges in e and moments in μB. Bader charges are rough, and are left out where the program found their basins unstable.", "search": {"about": "The potential tried the extra atom's hops, alone and in exchange with a neighbour. The defect could have at most two further misplaced atoms or empty sites, within about 5 Å, and no deeper than 1.6 Å. It sought no saddle over 7 eV. r²SCAN screened the likely hops by single points, and refined the lowest routes by climbing-image elastic bands.", "on the potential": {"forms": 1, "elastic bands": 7}, "in r²SCAN": {"single points": 4, "relaxations": 1, "elastic bands": 1}}, "formation energy of its lowest form, eV": {"r²SCAN": 0.68, "PBEsol": 0.7, "RPBE": 0.55, "spread": "0.16 eV, or 24% of their mean size"}, "supercell": [[10.1135, 0.0, 0.0], [0.0, 10.1135, 0.0], [0.0, 0.0, 22.0]], "top layers of the clean face, in r²SCAN": {"Cu": {"mean Bader charge": -0.02}}, "forms, with energies over each method's lowest": [{"form": 1, "energy, eV": {"r²SCAN": 0.0, "PBEsol": 0.0, "RPBE": 0.0}, "in r²SCAN": {"parts": [{"part": "Cu adatom", "height over the top": 1.59, "straight beneath": "Cu, 3.3 down", "neighbours": {"Cu": "4 at 2.39"}, "Bader charge": -0.03}], "structure": {"elements, in order": "Cu81", "positions": [[0.0, 0.0, 6.5], [1.2642, 1.2642, 8.2878], [0.0, 2.5284, 6.5], [1.2642, 3.7926, 8.2878], [0.0, 5.0567, 6.5], [1.2642, 6.3209, 8.2878], [0.0, 7.5851, 6.5], [1.2642, 8.8493, 8.2878], [2.5284, 0.0, 6.5], [3.7926, 1.2642, 8.2878], [2.5284, 2.5284, 6.5], [3.7926, 3.7926, 8.2878], [2.5284, 5.0567, 6.5], [3.7926, 6.3209, 8.2878], [2.5284, 7.5851, 6.5], [3.7926, 8.8493, 8.2878], [5.0567, 0.0, 6.5], [6.3209, 1.2642, 8.2878], [5.0567, 2.5284, 6.5], [6.3209, 3.7926, 8.2878], [5.0567, 5.0567, 6.5], [6.3209, 6.3209, 8.2878], [5.0567, 7.5851, 6.5], [6.3209, 8.8493, 8.2878], [7.5851, 0.0, 6.5], [8.8493, 1.2642, 8.2878], [7.5851, 2.5284, 6.5], [8.8493, 3.7926, 8.2878], [7.5851, 5.0567, 6.5], [8.8493, 6.3209, 8.2878], [7.5851, 7.5851, 6.5], [8.8493, 8.8493, 8.2878], [-0.0023, -0.0021, 10.0871], [1.264, 1.2643, 11.8749], [-0.0212, -0.0197, 13.6569], [-0.0021, 2.5306, 10.087], [1.2646, 3.7901, 11.8851], [-0.0196, 2.5499, 13.6571], [-0.0009, 5.0575, 10.0839], [1.2645, 6.3211, 11.8827], [0.0004, 5.0643, 13.6206], [-0.0011, 7.5843, 10.0839], [1.2641, 8.8517, 11.885], [0.0009, 7.5788, 13.6212], [2.5304, -0.0021, 10.087], [3.7899, 1.2641, 11.885], [2.5476, -0.0211, 13.6562], [2.5306, 2.5307, 10.087], [3.7871, 3.7867, 11.8937], [2.5497, 2.5482, 13.6563], [2.5298, 5.0576, 10.0839], [3.7945, 6.3208, 11.8859], [2.528, 5.063, 13.6207], [2.5296, 7.5843, 10.0838], [3.7866, 8.855, 11.8939], [2.5284, 7.5777, 13.6213], [5.0575, -0.0014, 10.0839], [6.3207, 1.264, 11.8826], [5.0625, 0.0008, 13.6211], [5.0577, 2.5293, 10.0839], [6.3214, 3.7941, 11.8857], [5.0646, 2.5282, 13.6207], [5.0554, 5.0549, 10.0884], [6.3212, 6.321, 11.8887], [5.0563, 5.0562, 13.6234], [5.055, 7.5867, 10.0884], [6.3208, 8.8476, 11.886], [5.0563, 7.586, 13.6235], [7.5842, -0.0009, 10.0841], [8.852, 1.2643, 11.8854], [7.5775, -0.0001, 13.6206], [7.5845, 2.5296, 10.084], [8.8555, 3.7869, 11.8938], [7.5793, 2.5274, 13.6207], [7.5872, 5.0552, 10.0884], [8.8479, 6.321, 11.8858], [7.5855, 5.0555, 13.6233], [7.587, 7.5872, 10.0884], [8.8552, 8.8552, 11.894], [7.5861, 7.5851, 13.6235], [1.2651, 1.2642, 15.2041]]}}}], "hops, with energies likewise": [{"hop": 1, "from form": 1, "to form": 1, "moves": ["Cu goes 2.53 Å"], "saddle, eV": {"r²SCAN": 0.61, "PBEsol": 0.62, "RPBE": 0.5}, "r²SCAN Vineyard prefactor from form 1, THz": 8.4}], "directions": {"in any direction": {"the hops in one period of r²SCAN's route, each in some orientation and sense": [1], "limiting hop": {"r²SCAN": 1, "PBEsol": 1, "RPBE": 1}, "migration barrier, eV": {"r²SCAN": 0.61, "PBEsol": 0.62, "RPBE": 0.5, "spread": "0.12 eV, or 20% of their mean size"}, "activation energy, with its formation, eV": {"r²SCAN": 1.29, "PBEsol": 1.32, "RPBE": 1.05, "spread": "0.27 eV, or 22% of their mean size"}, "rates": {"r²SCAN unstable mode, i THz": 2.4, "r²SCAN Vineyard prefactor from form 1, in the fixed cell, THz": 8.4, "log10 of the passages over one such saddle each way, per second, over the number of defects in the lowest form": {"100 °C": {"r²SCAN": 4.7, "PBEsol": 4.6, "RPBE": 6.1, "spread": 1.5}, "300 °C": {"r²SCAN": 7.6, "PBEsol": 7.5, "RPBE": 8.5, "spread": 1.0}, "400 °C": {"r²SCAN": 8.4, "PBEsol": 8.3, "RPBE": 9.2, "spread": 0.9}}}, "log10 of the defect's own diffusion coefficient at 300 °C, in cm²/s": {"r²SCAN": -7.6, "PBEsol": -7.7, "RPBE": -6.7}, "log10 of δD, in cm³/s": {"100 °C": {"r²SCAN": -27.1, "PBEsol": -27.6, "RPBE": -23.9, "spread": 3.7}, "300 °C": {"r²SCAN": -21.0, "PBEsol": -21.3, "RPBE": -19.0, "spread": 2.3}, "400 °C": {"r²SCAN": -19.4, "PBEsol": -19.6, "RPBE": -17.6, "spread": 2.0}}, "limiting saddle, in r²SCAN": {"moving atoms": [{"element": "Cu", "off the straight line": 0.25, "neighbours": {"Cu": "2 at 2.29"}, "Bader charge": 0.0}], "structure": {"elements, in order": "Cu81", "positions": [[0.0, 0.0, 6.5], [1.2642, 1.2642, 8.2878], [0.0, 2.5284, 6.5], [1.2642, 3.7926, 8.2878], [0.0, 5.0567, 6.5], [1.2642, 6.3209, 8.2878], [0.0, 7.5851, 6.5], [1.2642, 8.8493, 8.2878], [2.5284, 0.0, 6.5], [3.7926, 1.2642, 8.2878], [2.5284, 2.5284, 6.5], [3.7926, 3.7926, 8.2878], [2.5284, 5.0567, 6.5], [3.7926, 6.3209, 8.2878], [2.5284, 7.5851, 6.5], [3.7926, 8.8493, 8.2878], [5.0567, 0.0, 6.5], [6.3209, 1.2642, 8.2878], [5.0567, 2.5284, 6.5], [6.3209, 3.7926, 8.2878], [5.0567, 5.0567, 6.5], [6.3209, 6.3209, 8.2878], [5.0567, 7.5851, 6.5], [6.3209, 8.8493, 8.2878], [7.5851, 0.0, 6.5], [8.8493, 1.2642, 8.2878], [7.5851, 2.5284, 6.5], [8.8493, 3.7926, 8.2878], [7.5851, 5.0567, 6.5], [8.8493, 6.3209, 8.2878], [7.5851, 7.5851, 6.5], [8.8493, 8.8493, 8.2878], [-0.0001, -0.0047, 10.0821], [1.274, 1.2643, 11.8519], [-0.0006, -0.0452, 13.5823], [0.0, 2.5331, 10.082], [1.2705, 3.7951, 11.8719], [0.0005, 2.5739, 13.582], [0.0001, 5.0612, 10.0784], [1.2676, 6.321, 11.8804], [0.0002, 5.0662, 13.6116], [-0.0001, 7.5808, 10.0785], [1.2699, 8.8469, 11.8721], [-0.0001, 7.5757, 13.6116], [2.5392, -0.0026, 10.0795], [3.7826, 1.2643, 11.9143], [2.4963, 0.0075, 13.667], [2.5394, 2.531, 10.0795], [3.7866, 3.7822, 11.9086], [2.4973, 2.5213, 13.6669], [2.5341, 5.056, 10.0857], [3.7925, 6.3209, 11.8914], [2.5245, 5.0572, 13.624], [2.5338, 7.5859, 10.0858], [3.786, 8.8597, 11.9085], [2.5244, 7.5848, 13.6241], [5.0566, 0.004, 10.0991], [6.3308, 1.2641, 11.9143], [5.0561, -0.0005, 13.6385], [5.0568, 2.5245, 10.0991], [6.3276, 3.7821, 11.9086], [5.0573, 2.5286, 13.6385], [5.0569, 5.0507, 10.0959], [6.321, 6.3209, 11.8914], [5.0569, 5.0589, 13.628], [5.0566, 7.5911, 10.0959], [6.3269, 8.8596, 11.9086], [5.0566, 7.5828, 13.628], [7.5741, -0.0026, 10.0795], [8.8394, 1.2642, 11.8519], [7.6159, 0.0075, 13.667], [7.5743, 2.5309, 10.0795], [8.8435, 3.7951, 11.872], [7.6172, 2.5212, 13.667], [7.5797, 5.056, 10.0858], [8.8459, 6.321, 11.8804], [7.5892, 5.0572, 13.624], [7.5795, 7.5858, 10.0858], [8.8429, 8.8469, 11.8721], [7.589, 7.5848, 13.624], [0.0, 1.2646, 15.4587]]}}}}, "repeated in a wider and thicker slab of 175 sites, with no vibrations": {"formation energy, eV": {"r²SCAN": 0.69, "PBEsol": 0.72, "RPBE": 0.55}, "migration barrier, eV": {"in any direction": {"r²SCAN": 0.61, "PBEsol": 0.63, "RPBE": 0.51}}}, "for reference, copper's adatom on (111), calculated alike": {"migration barrier, eV": {"r²SCAN": 0.05, "PBEsol": 0.05, "RPBE": 0.05}, "activation energy, with its formation, eV": {"r²SCAN": 0.94, "PBEsol": 0.99, "RPBE": 0.75}}, "run_times": ["r²SCAN relaxation of the crystal, and its stresses in each functional, in the DFT code (1 atoms): 13 s on 16 vCPUs (AMD EPYC).", "r²SCAN relaxation of the clean face in the DFT code, 2 runs (5 to 7 atoms): 5 to 6 s each on 16 vCPUs (AMD EPYC).", "r²SCAN relaxation (80 atoms): 23 s on 16 vCPUs (AMD EPYC).", "r²SCAN single point, with a search for lower electronic states, in the DFT code, 6 runs (80 to 176 atoms): 19 to 39 s each on one H200.", "PBEsol single point, with a search for lower electronic states, in the DFT code, 6 runs (80 to 176 atoms): 13 to 18 s each on one H200.", "RPBE single point, with a search for lower electronic states, in the DFT code, 6 runs (80 to 176 atoms): 14 to 22 s each on one H200.", "r²SCAN vibrations in the DFT code, 3 runs (80 to 81 atoms): 13 to 135 s each on one H200.", "search for forms and paths on a learned potential, 2 runs (81 to 176 atoms): 125 to 344 s each on 16 vCPUs (AMD EPYC).", "r²SCAN single points on proposed structures in the DFT code, 2 runs (81 to 176 atoms): 11 to 18 s each on one H200.", "r²SCAN relaxation, 3 runs (81 to 176 atoms): 10 to 14 s each on one H200.", "r²SCAN climbing-image elastic band in the DFT code, 2 runs (81 to 176 atoms): 21 to 42 s each on one H200."]}